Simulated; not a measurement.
{"formula": "Cs2TlCoF6", "space_group": "Immm", "property": "orbital make-up of the electronic states", "method": {"name": "r²SCAN+U (U = 2.3 eV on Co), with Löwdin's projections of the states", "program": "our DFT code", "known_error": "In our tests on eleven compounds of Cr to Ni, VASP's U, which acts on other orbitals than our DFT code's, gave the d states 1 to 9 points more of the valence edge, in one made the lowest empty state another band's, and moved the d states' centre up by up to 0.4 eV and the anion's p down by up to 0.6 in the five where those were compared, while another choice of orbitals often changes a share by 10 to 60% of itself."}, "notes": ["Our DFT code projects the states on free atoms' orbitals, made orthogonal by Löwdin's method, and our own script averages over energy, so counts and shares are approximate.", "A shell's centre is the mean energy of the middle 80% of its filled states, over all its element's atoms, and its marks are the means around their 10% and 90% points. Its count includes its share of the bonds, so a formally empty shell has one too.", "What a shell has below the lowest energy that is counted, as in the 2s bands of N, O and F, is left out, so its count can be short.", "Energies are from the valence-band top, and states are counted down to −12 eV, or −17 for Cs 5p and Tl 6s. A shell may have gaps between its marks, so its centre is a mean and needn't be a level. Weight in a distant band can pull a mark far out, and the centre too.", "The U lowers the filled states of the shell that it acts on and raises the empty ones, so these figures depend on its size.", "The shares of the highest filled and the lowest empty state are means over any states that are degenerate with them. Those within 0.3 eV can differ, since a flatter band nearby can outweigh that state.", "The rest of the states lies in shells that aren't named, such as most elements' outer s, or in no orbital, as between the atoms. Most metals' empty p shells aren't projected on, so their neighbours' counts and shares take in part of that weight.", "The empty d shell of Cs isn't projected on, so the other atoms' shares take in part of that weight.", "These states are calculated without spin–orbit coupling, which would split Cs 5p and Tl 6p.", "The remaining notes are on the crystal's structure and ground state.", "In our tests on five chlorides and bromides, the gap in r²SCAN with a U was up to 1.5 eV too narrow. We have tested no fluoride, whose gap may be several eV too narrow.", "r²SCAN+U can choose the wrong magnetic order, or give one to a crystal that really has none.", "With a U, an order of the d orbitals can distort a crystal far more than it really does."], "caution": "The crystal's structure or ground state is in some doubt; see the notes after the results.", "values": {"filled_shells": {"Cs 5p": {"electrons_per_atom": 5.9, "centre_eV": -6.43, "lower_mark_eV": -6.7, "upper_mark_eV": -5.6}, "Tl 6s": {"electrons_per_atom": 1.8, "centre_eV": -2.24, "lower_mark_eV": -5.6, "upper_mark_eV": -0.3}, "Tl 6p": {"electrons_per_atom": 0.4, "centre_eV": -4.35, "lower_mark_eV": -6.7, "upper_mark_eV": -1.9}, "Co 3d": {"electrons_per_atom": 6.6, "centre_eV": -5.16, "lower_mark_eV": -7.2, "upper_mark_eV": -1.3}, "F 2p": {"electrons_per_atom": 5.7, "centre_eV": -2.93, "lower_mark_eV": -5.0, "upper_mark_eV": -1.9}}, "shares_within_0.3_eV_of_the_valence_band_top_percent": {"F 2p": 47, "Tl 6s": 39, "Co 3d": 11, "Tl 6p": 1, "the rest": 3}, "shares_within_0.3_eV_of_the_conduction_band_bottom_percent": {"Co 3d": 86, "F 2p": 12, "the rest": 1}, "shares_of_the_highest_filled_state_percent": {"F 2p": 51, "Tl 6s": 39, "Co 3d": 8, "the rest": 2}, "shares_of_the_lowest_empty_state_percent": {"Co 3d": 84, "F 2p": 14, "Tl 6p": 1, "the rest": 1}}, "structure": {"cell": {"a": 6.451, "b": 6.485, "c": 9.201}, "sites": [["Cs", "4i", 0, 0, 0.2504], ["Tl", "2b", 0, 0.5, 0.5], ["Co", "2d", 0.5, 0, 0.5], ["F", "4j", 0.5, 0, 0.2877], ["F", "8n", 0.2066, 0.2878, 0]], "relaxed_in": "r²SCAN+U (U = 2.3 eV on Co)", "starting_structure": "a calculated one from the Materials Project"}, "ground_state": {"method": "r²SCAN+U", "program": "our DFT code", "energy_above_hull_meV_per_atom": 21, "magnetic_order": "antiferromagnetic"}, "notes_on_the_results": {"notes": ["The highest energy at which Cs 5p holds most of the states is −6.12 eV, and the next band begins 0.15 eV above that.", "The remaining notes are on the crystal's structure and ground state.", "The crystal's structure is within 0.1 Å of space group Fm-3m.", "The crystal's relaxation began in space group Fm-3m with 10 atoms in the primitive cell, and didn't keep that symmetry.", "The electrons with a U may settle in several states, and this is the lowest that a search found in this cell."]}, "run_times": {"this_property": ["Our DFT code, r²SCAN+U single point with density of states (20 atoms, 5×5×5 k-mesh, 11×11×11 k-mesh for the density of states, spin-polarised): 3.1 min on 16 vCPUs (Intel Xeon)."]}}